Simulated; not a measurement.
{"formula": "Rb3Ag2FeCl9", "space_group": "P-3m1", "property": "magnetic ordering temperature, exchange couplings and magnons", "method": {"name": "r²SCAN linear response, with a classical Monte Carlo", "program": "The DFT code and UppASD 6.0.2"}, "notes": ["The spins are turned slightly, with all the electrons free to relax, and the energy is mapped on E = −Σ J e·e over pairs of unit vectors, so a positive J favours parallel spins.", "The response leaves out the U with which the crystal was relaxed.", "The Curie–Weiss temperature is much rougher than an ordering temperature, and can have the wrong sign where couplings compete.", "A coupling's neighbours are the number of such pairs that an atom of its first site has, on average.", "An element's sites are numbered as they come in the structure.", "The remaining notes are on the crystal's structure and ground state.", "r²SCAN+U+rVV10 can choose the wrong magnetic order, or give one to a crystal that really has none."], "caution": "Some of these results are doubtful; see the notes after them.", "structure": {"cell": {"a": 7.122, "c": 8.756}, "sites": [["Rb", "1a", 0, 0, 0], ["Rb", "2d", "1/3", "2/3", 0.322], ["Ag", "2d", "1/3", "2/3", 0.8308], ["Fe", "1b", 0, 0, 0.5], ["Cl", "3e", 0.5, 0, 0], ["Cl", "6i", 0.1589, 0.8411, 0.6566]], "relaxed_in": "r²SCAN+U+rVV10 (U = 2.5 eV on Fe)", "starting_structure": "a calculated one from the Alexandria database"}, "values": {"curie_temperature_K": 182, "mean_field_temperature_K": 201, "curie_weiss_temperature_K": 201, "model_keeps_the_order": true, "magnon_bandwidth_meV": 35, "mean_spins_with_what_they_induce_μB": {"Fe": 4.0}, "chief_couplings": [{"pair": "Fe–Fe", "distance_Å": 7.12, "neighbours": 6, "J_meV": 1.82}, {"pair": "Fe–Fe", "distance_Å": 8.76, "neighbours": 2, "J_meV": 0.42}, {"pair": "Fe–Fe", "distance_Å": 11.29, "neighbours": 12, "J_meV": 2.25}, {"pair": "Fe–Fe", "distance_Å": 12.34, "neighbours": 6, "J_meV": 0.73}, {"pair": "Fe–Fe", "distance_Å": 14.24, "neighbours": 6, "J_meV": 0.18}, {"pair": "Fe–Fe", "distance_Å": 15.13, "neighbours": 6, "J_meV": 1.03}, {"pair": "Fe–Fe", "distance_Å": 15.13, "neighbours": 6, "J_meV": 0.14}]}, "ground_state": {"method": "r²SCAN+U+rVV10", "program": "dft", "energy_above_hull_meV_per_atom": 11, "magnetic_order": "ferromagnetic"}, "notes_on_the_results": {"notes": ["An oxide or a halide without a gap is often a false metal, whose couplings can be far from the real crystal's.", "In this calculation it is a metal. The moments on Ag (0.13 μB) and Cl2 (0.10 μB) count as induced, and not as spins. Induced moments are by Hirshfeld's partitioning.", "All of one atom's couplings add up to: Fe +51.9 meV. The model fades them out between 12 and 24 Å, and each sum is of the faded ones, though the chief couplings are given whole.", "In the model this order is stable against every small turn, so no spiral, canting or other order lies lower.", "The magnons are from linear spin-wave theory without anisotropy, and the stiffness D of ħω = Dq² is 566 meV Å², the geometric mean of three principal values that run from 510 to 690. That is an exchange stiffness A of 2.4 pJ/m. But the long waves depend too much on distant couplings for that to be given as a value. The higher magnons would be broadened by the electrons' spin flips.", "The response is on a k-mesh of 288 points, with a smearing of 0.1 eV.", "A metal's distant couplings converge slowly. In our test on 142 metals of up to 16 atoms, by the force theorem, a k-mesh 1.5 times as fine, with the couplings faded out by 36 Å, changed the mean-field temperature by a median 1%. It changed those stiffnesses and magnon speeds that we would give as values by a median 3%, and one in ten by over 14%, and it reversed the order's stability against small turns in 9 of the metals.", "The remaining notes are on the crystal's structure and ground state.", "The Fe ions lie on a symmetry axis and, by a rough count from the net moment, may have their d level partly filled. Uniform strains that split it led to no clearly lower state, but no run started from a Jahn–Teller distortion that alternates from ion to ion. So r²SCAN+U+rVV10 could have missed a gap that needs such a distortion, or an order of the orbitals or charges.", "The crystal comes out as a metal with its U, which suits insulators: a U favours moments, and an order of charges or orbitals that would open a gap can be missed."]}, "run_times": {"this_property": ["r²SCAN single point (15 atoms, 36 k-points, spin-polarised, light settings): 33 s on 4 vCPUs (Intel Xeon).", "r²SCAN single point with exchange couplings (15 atoms, 288 k-points, spin-polarised): 3.6 min on 8 vCPUs (Intel Xeon).", "UppASD, classical Heisenberg Monte Carlo temperature scan with the model's ground state and spin waves (1 spin and 74 couplings per cell, supercells of some thousands of spins): 1.8 min on 2 vCPUs (AMD EPYC).", "Together these used 34 vCPU-minutes."]}}